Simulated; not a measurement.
{"formula": "Mn9(PO4)8", "space_group": "P-1", "property": "electric field gradients and quadrupole couplings", "method": {"name": "r²SCAN+U (U = 1.7 eV on Mn)", "program": "dft", "known_error": "In our tests on 74 crystals, none a known magnet or with a U, 83 quadrupole couplings lay typically 10% from the measured ones, but small ones can be far off, and in four salts with nearly degenerate d orbitals Fe's Mössbauer splittings were mostly 1.6 to 3 times too large."}, "notes": ["The gradients are for atoms at rest. Vzz is the tensor's principal value of largest size. A coupling is the size of eQVzz/h, for the isotope's tabulated quadrupole moment Q (Stone, IAEA, INDC(NDS)-0833, 2021). A site's number counts its element's sites in the structure's order.", "The gradients are those of the magnetic state, whose order, uneven filling of the orbitals or slight distortion can give a site a gradient or an asymmetry that the structure's symmetry forbids. Where it makes a site's atoms differ, the largest is given. An NQR line leaves out the hyperfine field of that order, which would split it.", "The remaining notes are on the crystal's structure and ground state.", "In our tests on oxides of divalent Mn or Ni, the gap in r²SCAN with a U was mostly too narrow, by up to 1.8 eV.", "r²SCAN+U can choose the wrong magnetic order, or give one to a crystal that really has none."], "caution": "Some of these results are doubtful; see the notes after them.", "structure": {"cell": {"a": 8.824, "b": 8.953, "c": 9.241, "alpha": 112.61, "beta": 99.83, "gamma": 102.33}, "sites": [["Mn", "1a", 0, 0, 0], ["Mn", "1e", 0.5, 0.5, 0], ["Mn", "1f", 0.5, 0, 0.5], ["Mn", "2i", 0.1682, 0.8011, 0.5371], ["Mn", "2i", 0.2185, 0.3755, 0.4391], ["Mn", "2i", 0.2797, 0.8185, 0.0455], ["P", "2i", 0.1008, 0.5537, 0.7042], ["P", "2i", 0.1536, 0.9623, 0.2761], ["P", "2i", 0.3477, 0.1191, 0.8924], ["P", "2i", 0.4494, 0.6165, 0.3475], ["O", "2i", 0.0651, 0.364, 0.5787], ["O", "2i", 0.0588, 0.4074, 0.2927], ["O", "2i", 0.0751, 0.8225, 0.0942], ["O", "2i", 0.1064, 0.1169, 0.2767], ["O", "2i", 0.108, 0.9149, 0.4045], ["O", "2i", 0.1932, 0.5895, 0.8751], ["O", "2i", 0.211, 0.651, 0.6358], ["O", "2i", 0.2306, 0.0143, 0.9505], ["O", "2i", 0.3257, 0.2956, 0.9324], ["O", "2i", 0.3258, 0.0196, 0.708], ["O", "2i", 0.3357, 0.9784, 0.2815], ["O", "2i", 0.3663, 0.3275, 0.5765], ["O", "2i", 0.3732, 0.4436, 0.3416], ["O", "2i", 0.3764, 0.753, 0.442], ["O", "2i", 0.4203, 0.6098, 0.1753], ["O", "2i", 0.4788, 0.8469, 1.0087]], "relaxed_in": "r²SCAN+U (U = 1.7 eV on Mn)", "starting_structure": "a calculated one from the Materials Project"}, "values": {"sites": {"Mn1": {"Vzz_1e21_V_per_m2": 5.8, "asymmetry": 0.42, "Vzz_axis": "at 85° to its shortest bond (to O)", "isotope": "55Mn", "quadrupole_coupling_size_MHz": 46.3, "highest_NQR_line_MHz": 13.4}, "Mn2": {"Vzz_1e21_V_per_m2": 10.2, "asymmetry": 0.17, "Vzz_axis": "at 87° to its shortest bond (to O)", "isotope": "55Mn", "quadrupole_coupling_size_MHz": 81.0, "highest_NQR_line_MHz": 24.2}, "Mn3": {"Vzz_1e21_V_per_m2": 11.9, "asymmetry": 0.62, "Vzz_axis": "at 89° to its shortest bond (to O)", "isotope": "55Mn", "quadrupole_coupling_size_MHz": 95.3, "highest_NQR_line_MHz": 26.9}, "Mn4": {"Vzz_1e21_V_per_m2": 6.08, "asymmetry": 0.47, "Vzz_axis": "at 83° to its shortest bond (to O)", "isotope": "55Mn", "quadrupole_coupling_size_MHz": 48.6, "highest_NQR_line_MHz": 14.0}, "Mn5": {"Vzz_1e21_V_per_m2": -2.57, "asymmetry": 0.64, "Vzz_axis": "at 75° to its shortest bond (to O)", "isotope": "55Mn", "quadrupole_coupling_size_MHz": 20.5, "highest_NQR_line_MHz": 5.75}, "Mn6": {"Vzz_1e21_V_per_m2": 4.02, "asymmetry": 0.66, "Vzz_axis": "at 82° to its shortest bond (to O)", "isotope": "55Mn", "quadrupole_coupling_size_MHz": 32.1, "highest_NQR_line_MHz": 8.97}, "P1": {"Vzz_1e21_V_per_m2": 2.19, "asymmetry": 0.69}, "P2": {"Vzz_1e21_V_per_m2": 3.31, "asymmetry": 0.87}, "P3": {"Vzz_1e21_V_per_m2": -1.26, "asymmetry": 0.95}, "P4": {"Vzz_1e21_V_per_m2": -0.79, "asymmetry": 0.77}, "O1": {"Vzz_1e21_V_per_m2": -9.3, "asymmetry": 0.74, "isotope": "17O", "quadrupole_coupling_size_MHz": 5.76, "highest_NQR_line_MHz": 1.59}, "O2": {"Vzz_1e21_V_per_m2": 9.81, "asymmetry": 0.19, "isotope": "17O", "quadrupole_coupling_size_MHz": 6.07, "highest_NQR_line_MHz": 1.81}, "O3": {"Vzz_1e21_V_per_m2": -6.46, "asymmetry": 0.91, "isotope": "17O", "quadrupole_coupling_size_MHz": 4.0, "highest_NQR_line_MHz": 1.07}, "O4": {"Vzz_1e21_V_per_m2": 7.59, "asymmetry": 0.48, "isotope": "17O", "quadrupole_coupling_size_MHz": 4.7, "highest_NQR_line_MHz": 1.35}, "O5": {"Vzz_1e21_V_per_m2": 9.1, "asymmetry": 0.16, "isotope": "17O", "quadrupole_coupling_size_MHz": 5.63, "highest_NQR_line_MHz": 1.68}, "O6": {"Vzz_1e21_V_per_m2": 8.8, "asymmetry": 0.86, "isotope": "17O", "quadrupole_coupling_size_MHz": 5.45, "highest_NQR_line_MHz": 1.47}, "O7": {"Vzz_1e21_V_per_m2": 8.27, "asymmetry": 0.84, "isotope": "17O", "quadrupole_coupling_size_MHz": 5.12, "highest_NQR_line_MHz": 1.39}, "O8": {"Vzz_1e21_V_per_m2": 9.69, "asymmetry": 0.49, "isotope": "17O", "quadrupole_coupling_size_MHz": 6.0, "highest_NQR_line_MHz": 1.73}, "O9": {"Vzz_1e21_V_per_m2": 10.4, "asymmetry": 0.54, "isotope": "17O", "quadrupole_coupling_size_MHz": 6.41, "highest_NQR_line_MHz": 1.83}, "O10": {"Vzz_1e21_V_per_m2": 9.76, "asymmetry": 0.58, "isotope": "17O", "quadrupole_coupling_size_MHz": 6.04, "highest_NQR_line_MHz": 1.71}, "O11": {"Vzz_1e21_V_per_m2": -8.36, "asymmetry": 0.5, "isotope": "17O", "quadrupole_coupling_size_MHz": 5.18, "highest_NQR_line_MHz": 1.49}, "O12": {"Vzz_1e21_V_per_m2": 10.4, "asymmetry": 0.28, "isotope": "17O", "quadrupole_coupling_size_MHz": 6.45, "highest_NQR_line_MHz": 1.91}, "O13": {"Vzz_1e21_V_per_m2": 10.2, "asymmetry": 0.62, "isotope": "17O", "quadrupole_coupling_size_MHz": 6.31, "highest_NQR_line_MHz": 1.78}, "O14": {"Vzz_1e21_V_per_m2": 9.37, "asymmetry": 0.66, "isotope": "17O", "quadrupole_coupling_size_MHz": 5.8, "highest_NQR_line_MHz": 1.62}, "O15": {"Vzz_1e21_V_per_m2": 9.65, "asymmetry": 0.78, "isotope": "17O", "quadrupole_coupling_size_MHz": 5.97, "highest_NQR_line_MHz": 1.64}, "O16": {"Vzz_1e21_V_per_m2": 10.1, "asymmetry": 0.52, "isotope": "17O", "quadrupole_coupling_size_MHz": 6.26, "highest_NQR_line_MHz": 1.79}}}, "ground_state": {"method": "r²SCAN+U", "program": "dft", "energy_above_hull_meV_per_atom": 62, "magnetic_order": "ferrimagnetic", "kind_of_order_is_decided_in_this_method": false}, "notes_on_the_results": {"notes": ["By Löwdin's projections, Mn2's d orbitals hold 4.96 electrons, and dxy + dx²−y² − (dxz + dyz)/2 − dz² is −0.27, with z along the axis of Vzz; Mn3's d orbitals hold 5.16 electrons, and dxy + dx²−y² − (dxz + dyz)/2 − dz² is +0.07, with z along the axis of Vzz; Mn4's d orbitals hold 5.05 electrons, and dxy + dx²−y² − (dxz + dyz)/2 − dz² is −0.14, with z along the axis of Vzz. These counts move charge from anions to cations, so they compare only between sites with like neighbours, and to about 0.03 electron. A positive imbalance makes Vzz more positive, but uneven p orbitals, which aren't counted, often outweigh it.", "Where the asymmetry is near 1, Vzz's sign and axis say little.", "The remaining notes are on the crystal's structure and ground state.", "The magnetic order is undecided, since the lowest states are too close to rank with confidence.", "The electrons with a U may settle in several states, and this is the lowest that a search found in this cell."]}, "run_times": {"this_property": ["r²SCAN+U single point with electric field gradients (49 atoms, 80 k-points, spin-polarised): 3.2 min on 16 vCPUs (AMD EPYC).", "r²SCAN+U single point (49 atoms, 80 k-points, spin-polarised): 3.2 min on 16 vCPUs (AMD EPYC).", "Together these used 1.7 vCPU-hours."]}}